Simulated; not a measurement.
{"formula": "NaAlAs2O7", "space_group": "P2_1/c", "property": "elastic stiffness", "method": {"name": "r²SCAN, from the stresses under strains of about 1% with the atoms relaxed, at 0 K", "program": "dft", "known_error": "In our tests of r²SCAN on semiconductors and insulators without moments, the bulk modulus was typically 6% from the measured one (167 crystals), and the shear modulus 4%, mostly too high (57)."}, "notes": ["The constants are the independent ones, in Voigt's notation, with x along a and y in the plane of a and b.", "The first three moduli are a polycrystal's, as Hill's means of Reuss's and Voigt's bounds, and they give the sound speeds and the Debye temperature. The hydrostatic bulk modulus is a single crystal's, in the limit of zero pressure. The minimum conductivity is Cahill's estimate of what vibrations alone would carry in the same solid fully disordered, at high temperature, and isn't the crystal's.", "An elastically stable crystal can still have unstable vibrations.", "The remaining notes are on the crystal's structure and ground state.", "The gap in r²SCAN is typically 20 to 30% too narrow, by our tests."], "values": {"bulk_modulus_GPa": 93.5, "shear_modulus_GPa": 50.7, "young_modulus_GPa": 129, "poisson_ratio": 0.27, "elastically_stable": true, "elastic_constants_GPa": {"C11": 140, "C12": 62.2, "C13": 54.9, "C22": 138, "C23": 75.6, "C33": 222, "C44": 65.9, "C55": 45.2, "C66": 49.7, "C15": 15.5, "C25": 16.7, "C35": 14.0, "C46": 7.9}, "density_g_per_cm3": 4.03, "hydrostatic_bulk_modulus_GPa": 88.6, "bulk_modulus_bounds_GPa": [88.6, 98.4], "shear_modulus_bounds_GPa": [48.7, 52.6], "universal_anisotropy_index": 0.51, "bulk_over_shear_modulus": 1.85, "young_moduli_along_x_y_z_GPa": [109, 95.6, 176], "linear_compressibilities_along_x_y_z_per_TPa": [4.78, 4.45, 2.06], "longitudinal_sound_speed_km_per_s": 6.32, "transverse_sound_speed_km_per_s": 3.54, "mean_sound_speed_km_per_s": 3.94, "debye_temperature_K": 518, "minimum_lattice_thermal_conductivity_W_per_m_K": 1.5}, "measured": ["Measured on NaAlAs2O7 (monoclinic): density 4.02 g/cm³ (directly measured density).", "Measured on NaAlAs2O7 (monoclinic): density 4.05 g/cm³ (X-ray density)."], "structure": {"cell": {"a": 6.932, "b": 8.127, "c": 9.558, "beta": 107.58}, "sites": [["Na", "4e", 0.1922, 0.1389, 0.0306], ["Al", "4e", 0.2798, 0.726, 0.9939], ["As", "4e", 0.0568, 0.5358, 0.2024], ["As", "4e", 0.4847, 0.0885, 0.7078], ["O", "4e", 0.073, 0.6831, 0.0844], ["O", "4e", 0.0986, 0.6051, 0.3744], ["O", "4e", 0.1655, 0.5593, 0.8529], ["O", "4e", 0.2319, 0.1254, 0.7128], ["O", "4e", 0.3751, 0.5912, 0.6168], ["O", "4e", 0.4668, 0.5962, 0.1331], ["O", "4e", 0.4797, 0.7448, 0.8962]], "relaxed_in": "r²SCAN", "starting_structure": "a measured one from the Crystallography Open Database"}, "ground_state": {"method": "r²SCAN", "program": "dft", "energy_above_hull_meV_per_atom": 0, "magnetic_order": "none"}, "run_times": {"this_property": ["r²SCAN relaxation in a fixed cell for the elastic constants, 9 runs (44 atoms, 36 k-points): from 19 s to 70 s (both of those: 5 steps) on 16 vCPUs, summing to 7.2 min."]}}